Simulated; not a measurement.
{"formula": "GdNiAl2", "space_group": "Cmcm", "property": "Bader charges", "method": {"name": "r²SCAN, with Bader's analysis of the density", "program": "our DFT code", "known_error": "In our tests on over 100 crystals, our DFT code's and VASP's mean charges of an element differed by 0.01 e in the median, and by about 0.3 e at most, in perchlorates, where our DFT code's match a calculation with all the electrons."}, "notes": ["A Bader charge is not an oxidation state: in a salt it's usually smaller, and in an alloy it also counts how the atoms share the space.", "Our own script averages the atoms' charges, and gives any maximum of the density on a bond between two like atoms of a non-metal or metalloid to those atoms.", "Electrons between the atoms, as in an electride, count as an atom's unless the density has a maximum there.", "The remaining notes are on the crystal's structure and ground state.", "r²SCAN can choose the wrong magnetic order in a metal."], "structure": {"cell": {"a": 4.054, "b": 10.357, "c": 6.866}, "sites": [["Gd", "4c", 0, 0.0569, 0.25], ["Ni", "4c", 0, 0.7834, 0.25], ["Al", "8f", 0, 0.3362, 0.056]], "relaxed_in": "r²SCAN", "starting_structure": "a calculated one from the Materials Project"}, "values": {"mean_charges_e": {"Gd": 1.4, "Ni": -3.03, "Al": 0.82}, "mean_basin_volumes_Å3": {"Gd": 18.6, "Ni": 26.2, "Al": 13.7}}, "ground_state": {"method": "r²SCAN", "program": "our DFT code", "energy_above_hull_meV_per_atom": 0, "magnetic_order": "ferromagnetic"}, "run_times": {"this_property": ["Our DFT code, r²SCAN single point with Bader charges (8 atoms, 640 k-points, spin-polarised): 31 s on 16 vCPUs (AMD EPYC)."]}}